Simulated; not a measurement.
{"formula": "CsGeICl2", "space_group": "Cm", "property": "effective masses", "method": {"name": "r²SCAN+rVV10 without spin–orbit coupling or phonons, as the bare bands' conductivity masses, averaged over each edge's carriers at 300 K", "program": "The DFT code and BoltzTraP2 26.3.1", "known_error": "In our tests against HSE06 with spin–orbit coupling, r²SCAN's mean masses were 8% off for the electrons of 12 semiconductors and 13% off for the holes of nine, which were mostly too light."}, "notes": ["A carrier's mass is the harmonic mean over directions.", "The distance to the next band is the least at one k-point, among the states within 0.1 eV of the edge.", "Spin–orbit coupling on its heavy atoms can change the masses markedly.", "Coordinates of k are in the reciprocal axes of the conventional cell."], "caution": "The crystal's structure or ground state is in some doubt; see the notes after the results.", "values": {"electron_mass_mₑ": 0.15, "electron_masses_by_direction_mₑ": {"along c": 0.052, "along b": 1.6, "along a": 1.6}, "electron_density_of_states_mass_mₑ": 0.48, "effective_density_of_conduction_states_at_300_K_per_cm3": 8.3e+18, "conduction_bottom_at": "zone-boundary point k = (1, 0, −0.5)", "distance_to_the_next_conduction_band_eV": 0.75, "hole_mass_mₑ": 0.14, "hole_masses_by_direction_mₑ": {"along c": 0.061, "along a": 0.43, "along b": 0.44}, "hole_density_of_states_mass_mₑ": 0.21, "effective_density_of_valence_states_at_300_K_per_cm3": 2.4e+18, "valence_top_at": "zone-boundary point k = (1, 0, −0.5)", "distance_to_the_next_valence_band_eV": 1.93}, "structure": {"cell": {"a": 7.78, "b": 7.741, "c": 5.888, "beta": 90.72}, "sites": [["Cs", "2a", 0, 0, 0], ["Ge", "2a", 0.4579, 0, 0.5459], ["I", "2a", 0.5026, 0, 0.0504], ["Cl", "4b", 0.2549, 0.2238, 0.5463]], "relaxed_in": "r²SCAN+rVV10", "starting_structure": "a calculated one, made by putting other elements into a structure from the Materials Project or the Crystallography Open Database and relaxing it with the learned potential PET-OMat"}, "ground_state": {"method": "r²SCAN+rVV10", "program": "dft", "energy_above_hull_meV_per_atom": 20, "magnetic_order": "none"}, "notes_on_the_results": {"notes": ["The remaining notes are on the crystal's structure and ground state.", "The crystal's relaxation moved far from the starting structure.", "The crystal's strongest bonds, judged by their lengths, formed layers before its relaxation, and now form a three-dimensional network.", "At its size, the gap in r²SCAN+rVV10 is typically 20 to 40% too narrow, by our tests, and can be under half the real one."]}, "run_times": {"this_property": ["r²SCAN+rVV10 single point with band energies, 3 runs (5 atoms, 54 k-points): from 20 s (bands at 89 k-points) to 34 s (bands at 73 k-points) on 4 vCPUs (Intel Xeon), summing to 74 s.", "r²SCAN+rVV10 single point with band energies, 3 runs (5 atoms, 54 k-points): from 12 s (bands at 274 k-points) to 28 s (bands at 320 k-points) on 16 vCPUs (Intel Xeon), summing to 57 s.", "BoltzTraP2, band interpolation and Boltzmann transport (5 atoms, 2 bands, 553 irreducible k-points): 21 s on 4 vCPUs (AMD EPYC).", "Together these used 22 vCPU-minutes."]}}